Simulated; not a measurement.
{"formula": "Ni4B3", "space_group": "C2/c", "property": "lattice thermal conductivity", "of": {"temperature_K": 300}, "method": {"name": "the phonons' Boltzmann equation with three-phonon, four-phonon and isotope scattering but none by electrons, and wave-like tunnelling between branches, on forces from r²SCAN", "program": "The DFT code, phono3py 4.13 and FourPhonon 1.3, with our own scripts for the force constants", "known_error": "In our test on six metals, against the lattice's part in published calculations that have the electrons' scattering, three came within 15% and three were about 2 to 4 times too high, and four carbides and nitrides that we checked for their high values were 4 to 9 times too high."}, "notes": ["The conductivity is a mean over directions, for the perfect lattice as it is at 0 K, whether or not that survives to this temperature.", "The force constants were fitted to the forces in 100 randomly displaced supercells, without the long-range forces of Born charges, which need a gap.", "In r²SCAN the crystal has no gap, or one of under 0.1 eV. Heat that electrons carry, which is most of a good metal's, is left out, and so is their scattering of phonons. In our test, InAs, InSb and black phosphorus, whose calculated gaps are under 0.1 eV, came within 13% of their measured conductivities. Cu, TiC and θ-TaN came within 15% of the lattice's part in published calculations that have that scattering, but W was 4 times as high. Al was about 2 to 3.5 times as high as published even without it. TiN, HfN, TaC and NbC, which were checked for their high values, were 4 to 9 times as high as published lattice parts.", "The strongest bonds set the cubic forces' share, which says little of a loosely held atom.", "The carriers' medians are weighted by the heat that each mode carries, and that of the free path needn't be the product of the other two. These medians follow whichever modes still carry the heat, so more scattering can raise them.", "Branches are counted from the lowest at each wavevector.", "The phonons' mesh has 630 wavevectors, and a listed mode's share of the heat is that of all its equivalent wavevectors together. The modes nearest Γ also stand for the longer waves that the mesh misses, so their shares, and those of the lowest frequencies, depend on the mesh.", "Tunnelling between branches is in the conductivity, and is left out of the shares of the heat and of the medians. Tunnelling isn't calculated again for any figure in grains, with one isotope or without four-phonon scattering.", "The grains' walls are taken to scatter every phonon.", "The heat capacity and the diffusivity too are the vibrations' alone.", "The supercells' electrons are smeared by 0.2 eV, which weakens any anomaly that comes from the Fermi surface.", "Wavevectors q are in the reciprocal axes of the conventional cell."], "values": {"conductivity_W_per_m_K": 6.6, "conductivity_by_axis_W_per_m_K": {"a": 8.2, "b": 6.2, "c": 5.5}, "isotopically_pure_conductivity_W_per_m_K": 6.8, "conductivity_in_100_nm_grains_W_per_m_K": 4.9, "lattice_thermal_diffusivity_mm2_per_s": 1.7, "isochoric_heat_capacity_MJ_per_m3_K": 3.85, "heat_carriers": {"median_free_path_nm": 22, "median_speed_km_per_s": 3.2, "median_lifetime_ps": 6.1, "percent_of_heat_capacity_that_carries_half_the_heat": 0.95}, "frequency_below_which_heat_is_carried_cm-1": {"50%": 82, "90%": 186}, "percent_of_heat_by_frequency_cm-1": {"0 to 50": 21, "50 to 75": 24, "75 to 100": 17, "100 to 125": 11, "125 to 150": 7, "150 to 175": 7, "175 to 200": 4, "200 to 225": 3, "225 to 250": 2, "over 250": 4}, "percent_of_heat_by_branch": {"1": 22, "2": 26, "3": 21, "4": 4, "5": 5, "6": 4, "7 to 42": 17}, "modes_that_carry_the_most_heat": [{"branch": 3, "at": "q = (1/7, 0, 0)", "equivalent_wavevectors": 2, "frequency_cm-1": 61, "speed_km_per_s": 7.6, "lifetime_ps": 25, "percent_of_heat": 4.4}, {"branch": 3, "at": "q = (1/7, 1/9, 0)", "equivalent_wavevectors": 4, "frequency_cm-1": 79, "speed_km_per_s": 6.7, "lifetime_ps": 12, "percent_of_heat": 2.9}, {"branch": 2, "at": "q = (1/7, 0, 0)", "equivalent_wavevectors": 2, "frequency_cm-1": 31, "speed_km_per_s": 4.1, "lifetime_ps": 42, "percent_of_heat": 2.2}, {"branch": 3, "at": "q = (0, 1/9, 0)", "equivalent_wavevectors": 2, "frequency_cm-1": 53, "speed_km_per_s": 6.7, "lifetime_ps": 15, "percent_of_heat": 2.1}, {"branch": 2, "at": "q = (0, 1/9, 0)", "equivalent_wavevectors": 2, "frequency_cm-1": 32, "speed_km_per_s": 4.0, "lifetime_ps": 40, "percent_of_heat": 2.0}, {"branch": 3, "at": "q = (1/7, 0, −1/5)", "equivalent_wavevectors": 2, "frequency_cm-1": 72, "speed_km_per_s": 6.3, "lifetime_ps": 15, "percent_of_heat": 2.0}, {"branch": 1, "at": "q = (0, 1/9, 1/5)", "equivalent_wavevectors": 4, "frequency_cm-1": 42, "speed_km_per_s": 3.8, "lifetime_ps": 22, "percent_of_heat": 1.8}, {"branch": 2, "at": "q = (0, 0, 1/5)", "equivalent_wavevectors": 2, "frequency_cm-1": 31, "speed_km_per_s": 3.7, "lifetime_ps": 37, "percent_of_heat": 1.8}], "heat_capacity_weighted_anharmonic_linewidth_percent_of_frequency": 1.6, "cubic_forces_at_classical_thermal_displacements_percent_of_harmonic": 17, "four_phonon_percent_of_heat_carrying_phonons_scattering": 6, "tunnelling_percent_of_conductivity": 5}, "structure": {"cell": {"a": 6.302, "b": 4.856, "c": 7.795, "beta": 101.69}, "sites": [["Ni", "8f", 0.0455, 0.2479, 0.4959], ["Ni", "8f", 0.207, 0.4287, 0.7914], ["B", "4e", 0, 0.9191, 0.25], ["B", "8f", 0.2353, 0.0759, 0.9399]], "relaxed_in": "r²SCAN", "starting_structure": "a measured one from the Crystallography Open Database"}, "ground_state": {"method": "r²SCAN", "program": "dft", "energy_above_hull_meV_per_atom": 0, "magnetic_order": "none"}, "notes_on_the_results": {"notes": ["The conductivity would be 7% higher without four-phonon scattering, and 1% lower in the relaxation-time approximation.", "Our own correction for the longest sound waves, which phono3py's mesh samples poorly, gives 13% of the conductivity.", "A separate calculation of its harmonic spectrum, by frozen waves, found no imaginary mode at its own wavevectors."]}, "run_times": {"this_property": ["Drawing of randomly displaced supercells: 2 s on 4 vCPUs (AMD EPYC).", "r²SCAN single point, 104 runs: from 36 s (42 atoms, 48 k-points) to 5.2 min (70 atoms, 80 k-points) on 16 vCPUs, summing to 3.0 h.", "phono3py and FourPhonon, phonon Boltzmann transport with three-phonon scattering and randomly sampled four-phonon processes, after a fit of force constants to given forces (14 atoms, 630 three-phonon q-points): 9.3 min on 16 vCPUs (Intel Xeon).", "Together these used 51 vCPU-hours."]}}